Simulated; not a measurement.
{"material": "amorphous Ta₅₆Ti₄₄ oxide", "nominal_atomic_percent": {"O": 69.51, "Ta": 17.07, "Ti": 13.41}, "how_its_cells_were_made": "The learned potential PET-MAD-S 1.6 cooled 6 melts of about 100 atoms (starting temperature 3600 to 4200 K) at 80 to 93 K/ps, with its pressure corrected to DFT's, to 45% of their starting temperature, and then to 300 K in a few ps. VASP, in r²SCAN+rVV10 without spin, then relaxed each glass's atoms and volume at 0 K. Springs kept the hot anions from pairing. So fast a quench leaves more disorder than a real glass has, and the composition may really crystallise or unmix.", "cell": "Number 1 of 6. One cell's values scatter about the glass's.", "atoms_in_the_cell": {"O": 71, "Ta": 18, "Ti": 13}, "structure": {"method": "A learned potential's quench, last relaxed in r²SCAN+rVV10 by our DFT code.", "cubic_cell_side_angstrom": 11.024, "positions_angstrom": {"O": [[1.79, 0.43, 9.06], [3.43, 7.65, 4.82], [11.01, 6.2, 5.93], [4.91, 7.04, 8.01], [9.5, 5.47, 3.15], [9.16, 2.46, 3.2], [10.47, 7.46, 1.88], [7.09, 4.18, 3.83], [3.49, 7.97, 10.12], [2.3, 6.33, 6.79], [4.64, 8.18, 2.33], [0.85, 9.26, 10.24], [1.42, 3.89, 7.24], [5.26, 4.41, 10.28], [6.96, 6.68, 3.15], [8.24, 4.36, 5.99], [2.76, 1.9, 6.64], [7.62, 7.83, 6.96], [10.29, 10.86, 2.72], [9.11, 8.23, 9.93], [6.3, 7.76, 10.15], [1.83, 1.47, 1.7], [4.8, 3.38, 5.23], [5.5, 9.56, 7.21], [4.68, 5.58, 3.17], [10.16, 8.52, 7.11], [4.94, 6.37, 0.65], [0.52, 6.87, 8.74], [4.92, 10.69, 2.66], [8.35, 3.32, 9.83], [8.03, 8.42, 1.44], [9.99, 4.54, 8.33], [0.2, 1.61, 7.2], [7.42, 5.45, 0.83], [10.03, 2.35, 0.62], [3.77, 1.8, 3.35], [4.28, 10.58, 9.29], [3.3, 3.81, 1.03], [10.58, 3.54, 5.17], [10.01, 10.56, 8.63], [6.05, 9.84, 0.46], [6.19, 1.15, 4.47], [10.38, 5.25, 0.25], [4.47, 1.31, 0.88], [2.85, 5.46, 9.38], [5.85, 3.2, 1.75], [2.33, 8.83, 8.06], [10.18, 10.67, 5.58], [2.01, 6.23, 0.87], [0.76, 3.06, 9.7], [3.26, 9.85, 0.57], [6.15, 8.9, 4.63], [6.25, 3.92, 7.46], [4.14, 10.8, 5.21], [9.08, 8.36, 4.27], [8.91, 10.87, 0.29], [6.09, 1.64, 9.68], [7.4, 0.93, 1.97], [5.71, 6.23, 5.55], [1.33, 6.31, 3.52], [1.12, 1.16, 4.62], [7.91, 10.53, 6.39], [7.53, 5.64, 8.88], [0.88, 8.83, 5.01], [2.18, 3.59, 4.33], [2.04, 10.09, 3.09], [3.48, 2.53, 9.37], [8.46, 2.04, 7.53], [0.78, 3.98, 2.18], [7.11, 9.94, 9.05], [5.43, 1.1, 6.92]], "Ta": [[0.48, 10.56, 4.15], [3.16, 0.1, 2.0], [6.2, 4.99, 2.29], [1.9, 2.17, 8.44], [3.11, 7.07, 8.38], [7.85, 9.45, 10.85], [9.25, 1.14, 1.81], [10.65, 8.6, 8.99], [8.08, 3.92, 8.01], [8.79, 7.34, 2.77], [9.65, 0.6, 7.19], [5.11, 7.4, 4.05], [5.7, 1.4, 2.66], [6.21, 4.47, 5.63], [1.57, 7.14, 5.13], [0.48, 5.83, 1.82], [10.14, 3.71, 10.31], [4.78, 8.46, 0.49]], "Ti": [[2.34, 3.04, 2.48], [4.21, 1.61, 5.56], [1.19, 2.85, 5.58], [9.14, 3.99, 4.23], [8.79, 8.93, 6.04], [5.87, 10.48, 5.55], [2.53, 9.85, 9.6], [0.43, 5.47, 7.48], [6.37, 8.28, 8.13], [4.86, 2.55, 10.6], [5.72, 0.2, 8.55], [6.49, 5.81, 10.32], [3.45, 5.34, 0.08]]}}, "density": {"method": "The volume that VASP's r²SCAN+rVV10 gave after the learned potential's quench.", "known_error": "It was 4% from the measured density (root mean square) in 45 oxide glasses and dense films.", "g_per_cm3": 6.22}, "thermal_conductivity": {"method": "Calculated by the harmonic theory of Allen and Feldman, in r²SCAN+rVV10 without spin, by our plane-wave PAW DFT code. That relaxed the cell's atoms again at its volume, to 0.003 eV/Å, and found its force constants by perturbation theory, at 500 eV and Γ. They were interpolated to 4×4×4 wavevectors, with the long-ranged forces of the Born charges. A mode's diffusivity sums its couplings to the others by the heat flux, and we gave that sum's delta function a Gaussian's standard deviation of 1.1 meV, which is four spacings of the lower half of the modes. The modes have Bose–Einstein statistics, and the structure is frozen at every temperature. Anharmonicity, the long free paths of sound waves, any electrons' heat and a film's interfaces are left out.", "known_error": "It usually reads low, and it failed its check on films. For about 55 bulk oxide glasses at room temperature, it gave a median 0.8 of the measured value, and 0.65 to 1.1 for eight in ten. About a quarter of those were measured as diffusivities, which we multiplied by our own heat capacities. For 19 oxide and nitride films the median was 0.8 too, but that range was 0.5 to 1.6, and it predicted the changes between one laboratory's films no better than assuming none. In–Zn and In–Ga–Zn oxides read 0.45 to 0.75, and no oxide of Hf or Zr could be checked. Other temperatures are nearly unchecked, and the cold values can be much lower still, as Si₃N₄'s was at 100 K.", "at_300_k_w_per_m_k": 0.725, "along_x_y_and_z_at_300_k_w_per_m_k": [0.678, 0.741, 0.758], "by_temperature_w_per_m_k": {"100 K": 0.36, "150 K": 0.498, "200 K": 0.598, "250 K": 0.671, "300 K": 0.725, "400 K": 0.797, "500 K": 0.839, "600 K": 0.865}}, "dielectric_response": {"method": "Perturbation theory in r²SCAN+rVV10 by our DFT code, on a shifted 2×2×2 mesh, with the ions' part from the harmonic modes at Γ. One soft mode can dominate that part in a cell.", "known_error": "These weren't themselves checked against measurements. In 356 oxide cells both constants were a median 2% above those of a method in VASP, whose static constant erred by about 25% against measured oxides. That one was 1.6 to 1.8 times too high for five of nine films with much La or Zr, and only 0.4 to 0.6 of the four highest measured constants, those of Nb₂O₅, SrTa₂O₆, LaLuO₃ and a bismuth borate.", "electronic_dielectric_constant": 4.62, "static_dielectric_constant": 24.5, "mean_born_charges_e": {"O": -2.55, "Ta": 6.37, "Ti": 5.1}}, "run_times": ["r²SCAN+rVV10 relaxation, perturbation theory with a field and Allen–Feldman sums in our DFT code (102 atoms): 581 s on 16 vCPUs (AMD EPYC)."]}